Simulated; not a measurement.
{"formula": "HfBe5", "space_group": "P6/mmm", "property": "electric field gradients and quadrupole couplings", "method": {"name": "r²SCAN", "program": "dft", "known_error": "In our tests on 74 crystals, 83 quadrupole couplings of various elements lay typically 10% from the measured ones, and within 25% four times in five, though small ones can be far off."}, "notes": ["The gradients are for atoms at rest. Vzz is the tensor's principal value of largest size. A coupling is the size of eQVzz/h, for the isotope's tabulated quadrupole moment Q (Stone, IAEA, INDC(NDS)-0833, 2021). A site's number counts its element's sites in the structure's order.", "Spin–orbit coupling is left out, which can move the gradients at and beside Hf. In our tests it moved some heavy elements' by next to nothing, and Bi's in Bi₂Se₃ by over half."], "caution": "Some of these results are doubtful; see the notes after them.", "structure": {"cell": {"a": 4.52, "c": 3.432}, "sites": [["Hf", "1a", 0, 0, 0], ["Be", "2c", "1/3", "2/3", 0], ["Be", "3g", 0.5, 0, 0.5]], "relaxed_in": "r²SCAN", "starting_structure": "a calculated one from the Materials Project"}, "values": {"sites": {"Hf": {"Vzz_1e21_V_per_m2": 4.45, "asymmetry": 0.0, "isotope": "177Hf", "quadrupole_coupling_size_MHz": 363, "highest_NQR_line_MHz": 77.8}, "Be1": {"Vzz_1e21_V_per_m2": -0.14, "asymmetry": 0.0, "Vzz_axis": "along c", "isotope": "9Be", "quadrupole_coupling_size_MHz": 0.18, "highest_NQR_line_MHz": 0.09}, "Be2": {"Vzz_1e21_V_per_m2": -0.11, "asymmetry": 0.03, "Vzz_axis": "at right angles to c", "isotope": "9Be", "quadrupole_coupling_size_MHz": 0.138, "highest_NQR_line_MHz": 0.069}}}, "ground_state": {"method": "r²SCAN", "program": "dft", "energy_above_hull_meV_per_atom": 0, "magnetic_order": "none"}, "notes_on_the_results": {"notes": ["At Hf, a coarser mesh of k-points may change the gradient by up to a quarter, or by 0.04 × 10²¹ V/m² where it is small."]}, "run_times": {"this_property": ["r²SCAN single point with electric field gradients, 2 runs (6 atoms): 7 s (3,724 k-points) and 12 s (7,776 k-points) on 4 vCPUs (AMD EPYC)."]}}